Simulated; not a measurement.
{"formula": "Ac4Rh3", "space_group": "C2/m", "property": "orbital make-up of the electronic states", "method": {"name": "r²SCAN, with Löwdin's projections of the states", "program": "our DFT code", "known_error": "In our tests on 61 crystals, our DFT code and VASP agreed within 0.05 eV on a centre and 1 point on a share nine times in ten, but another choice of orbitals often changes a share by 10 to 60% of itself, and typically moves a centre by 0.1 eV, or by 0.3 for an early metal's d and 0.7 for a metal's p."}, "notes": ["Our DFT code projects the states on free atoms' orbitals, made orthogonal by Löwdin's method, and our own script averages over energy, so counts and shares are approximate.", "A shell's centre is the mean energy of the middle 80% of its filled states, over all its element's atoms, and its marks are the means around their 10% and 90% points. Its count includes its share of the bonds, so a formally empty shell has one too.", "Energies are from the Fermi level, and states are counted down to −12 eV, or −17 for Ac 6d. A shell may have gaps between its marks, so its centre is a mean and needn't be a level. Weight in a distant band can pull a mark far out, and the centre too.", "Densities of states are of both spins, and are converged to about 5%, except beside narrow peaks and in dips. Those at the Fermi level are averaged over about 0.1 eV, so beside a steep edge they take in its tail.", "The rest of the states lies in shells that aren't named, such as most elements' outer s, or in no orbital, as between the atoms. Most metals' empty p shells aren't projected on, so their neighbours' counts and shares take in part of that weight.", "The d shell of Ac is wide enough to take in part of the neighbours' states, so its weight in the filled states and at the Fermi level can be too high.", "The f shell of Ac is empty in the free atom, so its count is mixed in from other states, and its weight in the filled states and at the Fermi level depends much on the projection.", "The values leave out spin–orbit coupling."], "structure": {"cell": {"a": 15.157, "b": 4.452, "c": 7.505, "beta": 119.49}, "sites": [["Ac", "4i", 0.134, 0, 0.7998], ["Ac", "4i", 0.3755, 0, 0.7071], ["Rh", "2a", 0, 0, 0], ["Rh", "4i", 0.2396, 0, 0.24]], "relaxed_in": "r²SCAN", "starting_structure": "a calculated one from the Alexandria database"}, "values": {"filled_shells": {"Ac 6d": {"electrons_per_atom": 2.0, "centre_eV": -2.17, "lower_mark_eV": -4.6, "upper_mark_eV": -0.5}, "Ac 5f": {"electrons_per_atom": 0.3, "centre_eV": -2.17, "lower_mark_eV": -3.1, "upper_mark_eV": -0.6}, "Rh 4d": {"electrons_per_atom": 8.3, "centre_eV": -2.45, "lower_mark_eV": -3.2, "upper_mark_eV": -1.7}}, "states_at_the_fermi_level_per_eV_per_atom": 0.59, "mean_states_per_eV_per_atom_in_ranges_from_the_fermi_level": {"−1.5 to 0 eV": 0.49, "−0.3 to 0 eV": 0.44, "0 to 0.3 eV": 0.72, "0 to 1.5 eV": 0.97}, "shares_at_the_fermi_level_percent": {"Ac 6d": 58, "Rh 4d": 14, "Ac 5f": 9, "the rest": 19}, "states_at_the_fermi_level_per_eV_per_atom_of_its_element": {"Ac 6d": 0.6, "Ac 5f": 0.093, "Rh 4d": 0.19}}, "ground_state": {"method": "r²SCAN", "program": "our DFT code", "energy_above_hull_meV_per_atom": 7, "magnetic_order": "none"}, "notes_on_the_results": {"notes": ["Within 1.5 eV of the Fermi level the density of states, per eV and atom and averaged over about 0.1 eV, is highest (1.52) at +1.40 eV. Within 1.5 eV of the Fermi level it is lowest (0.27) at −0.35 eV.", "The remaining notes are on the crystal's structure and ground state.", "An estimate puts this formula's other structure higher. It rests on a stored DFT result in our DFT code's r²SCAN+rVV10, shifted by a fit to the scale of our DFT code's r²SCAN. Only the shift depends on a structure that a learned potential relaxed."]}, "run_times": {"this_property": ["Our DFT code, r²SCAN single point with density of states (7 atoms, 486 k-points, 2,560-point k-mesh for the density of states): 2.0 min on 16 vCPUs (Intel Xeon)."]}}